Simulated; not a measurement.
{"formula": "ZrW2O8", "space_group": "P2_13", "property": "point defect", "of": {"defect": "interstitial H"}, "method": {"name": "r²SCAN supercell at one k-point, searched from several starting structures in PBEsol, corrected for its size, and set against HSE06's band edges", "program": "VASP 6.6.1, with our DFT code for the band edges and the permittivity, and pydefect 0.10.1 for the correction"}, "notes": ["Charges from +1 to −1 were calculated, in a supercell of 88 atoms whose images lie 13.0 Å apart. There, at one mean-value k-point, away from Γ, VASP relaxed eleven defect structures with PBEsol, and then, with r²SCAN, the best at each charge that the defect held. A relaxation stops, often at its first step in the second functional, once it is predicted to gain under 4 meV more in the first or 8 meV in the second, and that gain is counted. One that runs out of steps may have up to 50 meV left. The size correction (after Kumagai and Oba) uses a static permittivity of 11.5.", "The remaining notes are on the crystal's structure and ground state.", "In a wide-gap oxide of Ti, V, Nb, Ta, Mo or W, the gap in r²SCAN is typically 0 to 15% below the measured edge of absorption, by our tests."], "caution": "Some of these results are doubtful; see the notes after them.", "values": {"host_band_gap_eV": 5.18, "stable_charges": [1, 0, -1], "transition_levels": [{"charges": "+1/0", "above_valence_band_eV": 4.1, "below_conduction_band_eV": 1.08}, {"charges": "0/-1", "above_valence_band_eV": 4.24, "below_conduction_band_eV": 0.94}], "formation_energy_with_fermi_level_at_valence_band_top_eV": {"+1": -2.69, "0": 1.41, "-1": 5.65}, "formation_energy_with_fermi_level_in_mid_gap_eV": -0.1, "growth_for_these_energies": {"favours_the_defect": "most", "chemical_potentials_from_elements_at_0_K_eV": {"H": -0.71}, "in_equilibrium_with": ["H₂ gas at 1000 K and 1 bar"]}, "unpaired_electrons": {"+1": 0, "0": 1, "-1": 0}, "capture_of_a_carrier": {"charge_before": 0, "captures": "hole", "zero_phonon_line_eV": 4.1, "relaxation_energy_eV": 0.79, "mean_phonon_energy_meV": 99, "huang_rhys_factor": 8.0, "classical_barrier_to_nonradiative_capture_eV": 3.44, "emission_peak_if_radiative_eV": 3.31, "emission_width_at_300_K_eV": 0.68}}, "structure": {"cell": {"a": 9.21}, "sites": [["Zr", "4a", 0.2516, 0.2516, 0.2516], ["W", "4a", 0.5914, 0.5914, 0.5914], ["W", "4a", 0.8497, 0.8497, 0.8497], ["O", "4a", 0.484, 0.484, 0.484], ["O", "4a", 0.7409, 0.7409, 0.7409], ["O", "12b", 0.036, 0.8064, 0.8166], ["O", "12b", 0.0442, 0.3036, 0.188]], "relaxed_in": "r²SCAN", "starting_structure": "a measured one from the Crystallography Open Database"}, "ground_state": {"method": "r²SCAN", "program": "our DFT code", "energy_above_hull_meV_per_atom": 47, "magnetic_order": "none"}, "notes_on_the_results": {"notes": ["Aligned by the mean electrostatic potential, HSE06's valence-band top lies 0.70 eV below r²SCAN's, and its conduction-band bottom 0.38 eV above r²SCAN's, whose gap is 4.11 eV with the supercell's settings. These values leave out spin–orbit coupling, which narrows the ground state's gap by 0.04 eV. Unless it is said below, a deep level stays put while those edges move, so its depth changes by that edge's shift.", "At a charge of +1, it has 1 O at 0.98 Å. At a charge of 0, with one unpaired electron and 66% of the atoms' spin on one W, it has 1 O at 0.97 Å. At a charge of −1, it has 1 W at 1.72 Å, and one O atom has moved 1.0 Å off its site.", "At a charge of 0 the defect can capture a hole from the valence-band top, which frees 4.10 eV. The atoms then move, by 2.4 amu^½ Å in mass-weighted distance, and give 0.79 eV to phonons, so the emission peaks at 3.31 eV. Of that relaxation, 0.30 eV is the correction for the cell's size, mostly for the ions' polarisation beyond it. The motion and its forces are only those within the cell. By the forces that set off that motion, the phonons' mean energy is 99 meV, and so the Huang–Rhys factor is 8.0. That makes the band 0.66 eV wide at half its height in the cold, and 0.68 eV at 300 K. The two states' parabolas cross 3.4 eV up, which is the classical barrier to capture without light. Any error in HSE06's gap passes into these energies. Stiff modes rule the phonons' mean energy, so the Huang–Rhys factor is a lower bound. The hole is taken from its band's edge, though by this method it first traps itself in this crystal, by 1.04 eV, which would lower the zero-phonon line by as much. In our tests in GaN, this method's emission peaks were 0.15 to 0.9 eV too low.", "H₂ is taken as no richer than at 1000 K and 1 bar, and all else is at 0 K. Steam and hydrogen's other gaseous compounds are counted only as solids at 0 K, so in a crystal that hydrogen reduces easily the true formation energy is higher. With the Fermi level less than 2.69 eV above the valence-band top its energy is below zero, so it would form until it had pushed the Fermi level back.", "The charge 0 is stable by only 0.07 eV, which is within this method's error, so it may not be stable at all. Only its likeliest places were calculated, so a lower one may have been missed. Only the nearest neighbours are listed, so longer bonds may be left out. In such a compound of W, HSE06's gap may be too wide as well as too narrow, and the levels' depths err with it. The edges' error also passes into the formation energies of charged states, and of those with a shallow or localised carrier.", "The remaining notes are on the crystal's structure and ground state.", "Another structure of this formula, one built by analogy with a form of ZrMo₂O₈, in space group C2/m, lies 5 meV per atom below the crystal."], "on_the_method": {"known_error": "This sort of defect wasn't checked systematically, but donors' levels deeper than 0.1 eV were 0.4 eV from measured ones on average, and anion vacancies' 0.6 eV; formation energies were 0.5 eV off for Schottky and Frenkel pairs, nearly all in halides, and a like calculation of neutral oxygen vacancies was 0.8 eV off."}}, "run_times": {"this_property": ["Our DFT code, HSE06 single point with band energies (44 atoms, 2×2×2 k-mesh, bands at 1 k-point): 3.4 min on 16 vCPUs (AMD EPYC).", "Our DFT code, r²SCAN single point with band energies (44 atoms, 32 k-points, bands at 4 k-points): 14 s on 16 vCPUs (AMD EPYC).", "Our DFT code, r²SCAN DFPT Γ-point phonons, permittivity and Born charges with their ground state (44 atoms, 3×3×3 k-mesh, further k-points of its own for the field's response): 4.0 min on 16 vCPUs (AMD EPYC).", "pydefect, finite-size charge corrections, 13 runs: 2 to 3 s each on 4 vCPUs, summing to 29 s.", "Its runs, timed or not, include those on the perfect crystal, and any on an element, but not those behind its hull of competing phases."]}}